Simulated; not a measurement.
{"formula": "ZrTi2Ni2Pd2As4", "space_group": "Pm", "property": "relaxed structure and formation energy", "method": {"name": "r²SCAN", "program": "dft", "known_error": "On compounds other than oxides and halides in our tests, it missed measured formation enthalpies by 0.06 eV per atom and volumes by 1.6% on average. Its competing phases and elements may have used any of our builds. Put on one zero, their energies agreed within 0.13 meV per atom in nine of ten, but about one magnetic run in fifty ended in another state."}, "notes": ["A learned potential took the relaxation's first steps, and DFT finished it. No distortion of lower symmetry was looked for, except any that an order of spins or orbitals brings, so the crystal may be unstable against one.", "The hull is built from a list of measured and predicted phases of these elements, in the same method. Most of those were relaxed by a learned potential and then loosely by DFT, which in a few left the potential's cell as it was.", "In our tests the cohesive energies of 22 transition metals missed by 0.4 eV per atom on average, and a compound carries its elements' errors in proportion.", "The states at the Fermi level are averaged over about 0.1 eV.", "A label such as Ti1 counts that element's sites, in the structure's order.", "The formation energy is relative to ω-Zr (lower in r²SCAN than its usual form), ω-Ti (lower in r²SCAN than its usual form), ferromagnetic fcc Ni, fcc Pd (ferromagnetic in r²SCAN, unlike the real metal; the moments lower that metal by about 10 meV per Pd atom) and black As (not its usual form).", "Our list of phases has no other structure of this formula, so none was compared."], "structure": {"cell": {"a": 6.38, "b": 3.781, "c": 7.38, "beta": 90.66}, "sites": [["Zr", "1a", 0, 0, 0], ["Ti", "1b", 0.0759, 0.5, 0.3776], ["Ti", "1b", 0.5596, 0.5, 0.5013], ["Ni", "1a", 0.3762, 0, 0.2554], ["Ni", "1b", 0.1687, 0.5, 0.7456], ["Pd", "1a", 0.9082, 0, 0.6273], ["Pd", "1b", 0.6681, 0.5, 0.1231], ["As", "1a", 0.3007, 0, 0.5774], ["As", "1a", 0.7759, 0, 0.3183], ["As", "1b", 0.2856, 0.5, 0.0681], ["As", "1b", 0.7524, 0.5, 0.8002]], "relaxed_in": "r²SCAN", "before_relaxation": {"source": "a calculated one from the Open Quantum Materials Database", "space_group": "Pm", "cell": {"a": 6.379, "b": 3.809, "c": 7.44, "beta": 90.44}, "sites": [["Zr", "1a", 0, 0, 0], ["Ti", "1b", 0.0735, 0.5, 0.3742], ["Ti", "1b", 0.5568, 0.5, 0.5008], ["Ni", "1a", 0.3768, 0, 0.2525], ["Ni", "1b", 0.1658, 0.5, 0.7443], ["Pd", "1a", 0.9003, 0, 0.6277], ["Pd", "1b", 0.6694, 0.5, 0.1242], ["As", "1a", 0.2956, 0, 0.5742], ["As", "1a", 0.7743, 0, 0.3184], ["As", "1b", 0.2865, 0.5, 0.0647], ["As", "1b", 0.7465, 0.5, 0.8009]]}}, "values": {"formation_energy_eV_per_atom": -0.767, "energy_above_hull_meV_per_atom": 50, "cohesive_energy_eV_per_atom": 4.77, "band_gap_eV": 0.0, "states_at_fermi_level_per_eV_per_atom": 0.13, "unenhanced_sommerfeld_coefficient_mJ_per_K2_per_mol_of_atoms": 0.32, "density_g_per_cm3": 7.62, "volume_Å3_per_atom": 16.19, "magnetic_order": "none", "dimensions_of_bonding": 3, "is_polar": true, "nearest_neighbours_Å": {"Ni–As": 2.41, "Pd–As": 2.42, "Ti–As": 2.51, "Zr–As": 2.67}, "neighbours": {"Zr": "5 As (2 at 2.67, 1 at 2.76 and 2 at 2.86 Å), 3 Pd (1 at 2.81 and 2 at 2.99 Å), 3 Ni (2 at 2.88 and 1 at 3.04 Å) and 2 Ti at 3.40 Å [1 more As at 3.68 Å]", "Ti1": "5 As (1 at 2.66, 2 at 2.72 and 2 at 2.79 Å), 3 Ni (1 at 2.77 and 2 at 2.85 Å), 3 Pd (2 at 2.86 and 1 at 3.19 Å), 2 Ti at 3.21 and 3.43 Å and 2 Zr at 3.40 Å", "Ti2": "5 As (1 at 2.51, 2 at 2.58 and 2 at 2.71 Å), 3 Ni (2 at 2.86 and 1 at 3.09 Å), 3 Pd (1 at 2.88 and 2 at 3.06 Å) and 2 Ti at 3.21 and 3.43 Å [1 more As at 3.63 Å]", "Ni1": "4 As (2 at 2.41, 1 at 2.43 and 1 at 2.59 Å), 2 Pd at 2.84 Å, 4 Ti (2 at 2.85 and 2 at 2.86 Å) and 1 Zr at 3.04 Å [NiAs₄ tetrahedron, angles 92 to 121°]", "Ni2": "4 As (2 at 2.42, 1 at 2.49 and 1 at 2.69 Å), 2 Pd at 2.66 Å, 2 Ti at 2.77 and 3.09 Å and 2 Zr at 2.88 Å [NiAs₄ tetrahedron, uneven bonds, angles 98 to 115°]", "Pd1": "4 As (1 at 2.42, 2 at 2.49 and 1 at 2.54 Å), 2 Ni at 2.66 Å, 1 Zr at 2.81 Å and 4 Ti (2 at 2.86 and 2 at 3.06 Å) [PdAs₄ tetrahedron, angles 99 to 118°]", "Pd2": "4 As (1 at 2.45 and 3 at 2.47 Å), 2 Ni at 2.84 Å, 2 Ti at 2.88 and 3.19 Å and 2 Zr at 2.99 Å [PdAs₄ tetrahedron, angles 94 to 120°]", "As1": "3 Ni (2 at 2.42 and 1 at 2.43 Å), 1 Pd at 2.54 Å and 4 Ti (2 at 2.58 and 2 at 2.79 Å)", "As2": "3 Pd (1 at 2.42 and 2 at 2.47 Å), 1 Ni at 2.59 Å, 4 Ti (2 at 2.71 and 2 at 2.72 Å) and 1 Zr at 2.76 Å", "As3": "3 Ni (2 at 2.41 and 1 at 2.49 Å), 1 Pd at 2.47 Å, 1 Ti at 2.66 Å and 2 Zr at 2.67 Å", "As4": "3 Pd (1 at 2.45 and 2 at 2.49 Å), 1 Ti at 2.51 Å, 1 Ni at 2.69 Å and 2 Zr at 2.86 Å"}, "shortest_distances_of_other_pairs_Å": {"Zr–Zr": 3.78, "Ni–Ni": 3.78, "Pd–Pd": 3.78}, "lowest_mixture_of_other_formulas": [{"formula": "Ti3Ni4As4", "space_group": "Pm", "share_of_atoms": 0.333, "formation_energy_eV_per_atom": -0.76, "structure_is_from": "OQMD"}, {"formula": "Zr3Pd4As4", "space_group": "Pm", "share_of_atoms": 0.333, "formation_energy_eV_per_atom": -0.934, "structure_is_from": "OQMD"}, {"formula": "Ti3Ni2Pd2As4", "space_group": "Pm", "share_of_atoms": 0.333, "formation_energy_eV_per_atom": -0.757, "structure_is_from": "OQMD"}], "energy_above_that_mixture_meV_per_atom": 50}, "notes_on_the_results": {"notes": ["Through its 5 As, Zr shares edges with 2 Zr, 2 Ti, 3 Ni and 3 Pd, and corners with 4 Ti, 3 Ni and 5 Pd. Through its 5 As, Ti1 shares edges with 2 Zr, 4 Ti, 3 Ni and 3 Pd, and corners with 4 Ti (Ti–As–Ti 135 to 140°), 5 Ni and 3 Pd. Through its 5 As, Ti2 shares edges with 4 Ti, 3 Ni and 3 Pd, and corners with 4 Zr, 4 Ti (Ti–As–Ti 135 to 140°), 3 Ni and 5 Pd. Through its 4 As, Ni1 shares edges with 1 Zr, 4 Ti and 2 Pd, and corners with 3 Zr, 2 Ti, 6 Ni (Ni–As–Ni 103 to 128°) and 2 Pd. Through its 4 As, Ni2 shares edges with 2 Zr, 2 Ti and 2 Pd, and corners with 6 Ti, 6 Ni (Ni–As–Ni 103 to 128°) and 2 Pd. Through its 4 As, Pd1 shares edges with 1 Zr, 4 Ti and 2 Ni, and corners with 3 Zr, 2 Ti, 2 Ni and 6 Pd (Pd–As–Pd 99 to 130°). Through its 4 As, Pd2 shares edges with 2 Zr, 2 Ti and 2 Ni, and corners with 2 Zr, 6 Ti, 2 Ni and 6 Pd (Pd–As–Pd 100 to 130°).", "No lower state came from starting with parallel spins.", "It has no gap, as the valence and conduction bands overlap, by at least 0.22 eV."]}, "run_times": {"relaxation_and_ground_state": ["The learned potential PET-OMat, first guess at the structure, which DFT may not use (11 atoms): 11 s on 4 vCPUs (Intel Xeon).", "r²SCAN single point, 2 runs (11 atoms): 36 s (54 k-points, spin-polarised) and 36 s (192 k-points, light settings) on 4 vCPUs (Intel Xeon).", "r²SCAN single point, 3 runs (11 atoms): from 17 s (192 k-points, spin-polarised, light settings) to 31 s (480 k-points) on 16 vCPUs (Intel Xeon), summing to 74 s.", "r²SCAN relaxation (11 atoms, 210 k-points, 7 steps): 32 s on 16 vCPUs (Intel Xeon).", "r²SCAN single point with band energies, 3 runs (11 atoms, 252 k-points): from 22 s (bands at 25 k-points) to 98 s (bands at 1,148 k-points) on 16 vCPUs (Intel Xeon), summing to 2.6 min.", "Together these used 75 vCPU-minutes."]}}